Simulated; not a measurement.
{"formula": "CoGeO3", "space_group": "C2/c", "property": "surface energy and band edges", "of": {"face": "(0 0 1)", "termination": "O, with O at 0.13 Å, O at 0.21 Å and Ge at 0.61 Å beneath it as cut"}, "method": {"name": "r²SCAN+U (U = 2.3 eV on Co) on a slab", "program": "dft", "known_error": "Magnets with a gap are untested, and on ten faces of other crystals ionisation energies were on average 0.8 eV too low in r²SCAN and 0.4 eV off in HSE06, and up to 1.7 and 1.1 too low. No slab in those tests had a U."}, "notes": ["The cut parts groups that share a corner in the crystal, and leaves the bridging O on only one of them. Such a face may bond again in a way that wasn't found, and lie much lower.", "The slab was started in the crystal's magnetic order, and no other was tried at the face.", "The moments are sizes, for each element's outermost atoms, however deep those lie. Each is within a sphere whose radius is about 0.4 of its atom's shortest bond, so a change in that bond at the face changes the value by that alone.", "The cut breaks 9.2 Co–O (2.02 to 2.09 Å) and 4.6 Ge–O (1.80 Å) bonds per nm², for the two new faces together.", "The slab is bare and stoichiometric. A learned potential (PET-OMat) chose its cut and starting positions, from which r²SCAN+U relaxed it, with its middle held. A reconstruction may have been missed.", "The remaining notes are on the crystal's structure and ground state.", "A real form can lie above another if it is made at high pressure or temperature. DFT can also misrank two forms, as r²SCAN puts rutile above anatase, and hcp Co above bcc.", "In our tests on oxides, the gap in r²SCAN with a U missed measured ones by 0.5 eV on average, and was about as often too wide as too narrow.", "r²SCAN+U can choose the wrong magnetic order, or give one to a crystal that really has none."], "caution": "Some of these results are doubtful; see the notes after them.", "structure": {"cell": {"a": 9.638, "b": 9.051, "c": 5.184, "beta": 101.18}, "sites": [["Co", "4e", 0, 0.0923, 0.25], ["Co", "4e", 0, 0.731, 0.25], ["Ge", "8f", 0.1984, 0.4063, 0.2875], ["O", "8f", 0.1176, 0.2564, 0.1178], ["O", "8f", 0.1172, 0.0908, 0.635], ["O", "8f", 0.139, 0.4326, 0.5931]], "relaxed_in": "r²SCAN+U (U = 2.3 eV on Co)", "starting_structure": "a measured one from the Crystallography Open Database", "slab": {"atoms": 160, "thickness_A": 20.3, "surface_cell": {"a": 9.05, "b": 9.64, "gamma": 90.0}}}, "values": {"surface_energy_J_per_m2": 1.31, "ionisation_energy_eV": 6.84, "electron_affinity_eV": 4.69, "gap_at_face_eV": 2.15, "tensile_surface_stress_averaged_over_directions_N_per_m": 2.0, "outer_atoms_move_out_from_slab_middle_A": {"O": -0.23}, "moment_within_spheres_of_topmost_atoms_μB": {"Co": 2.51}, "their_moment_within_spheres_in_the_crystal_μB": {"Co": 2.61}}, "ground_state": {"method": "r²SCAN+U", "program": "dft", "energy_above_hull_meV_per_atom": 12, "magnetic_order": "antiferromagnetic"}, "notes_on_the_results": {"notes": ["Relaxing moves Ge atoms by up to 1.1 Å, so the values are of a face that has rearranged, and may no longer end as it was cut.", "A calculation of the band edges in HSE06 failed.", "In the slab's middle, the orbitals that have a U started from the crystal's own filling. Near its faces they went on from a thinner slab's, which had started from that too. The free atoms were slightly shaken. Some or all of the outer Co ions ended in another filling than the crystal's. The outer ions' other fillings weren't searched, and one may lie lower.", "The remaining notes are on the crystal's structure and ground state.", "Another structure of this formula, one built by analogy with a form of MnGeO₃, in space group R-3, lies 8 meV per atom below the crystal."]}, "run_times": {"this_property": ["The learned potential PET-OMat, first guess at the structure, which DFT may not use (40 atoms): 10 s on 4 vCPUs (AMD EPYC).", "The learned potential PET-OMat, screening and relaxations of candidate slabs, 5 runs: from 13 s (at most 96 atoms) to 18 min (at most 200 atoms, 11 faces) on 16 vCPUs (AMD EPYC), summing to 27 min.", "r²SCAN+U relaxation in a fixed cell, 9 runs (spin-polarised): from 2.0 min (40 atoms, 32 k-points, 5 steps) to 24 min (120 atoms, 8 k-points, cell with vacuum, 5 steps) on 16 vCPUs (Intel Xeon), summing to 95 min.", "r²SCAN+U single point, 12 runs (spin-polarised): from 19 s (40 atoms, 45 k-points) to 11 min (160 atoms, 9 k-points, cell with vacuum) on 16 vCPUs, summing to 51 min.", "r²SCAN+U single point with band energies, 4 runs (spin-polarised): from 19 s (40 atoms, 16 k-points, bands at 1 k-point) to 14 min (160 atoms, 9 k-points, bands at 14 k-points, cell with vacuum) on 16 vCPUs (Intel Xeon), summing to 38 min.", "HSE06 single point with band energies (40 atoms, 16 k-points, bands at 1 k-point, spin-polarised): 77 s on 32 vCPUs (AMD EPYC).", "HSE06 single point, with its SCF unconverged, 5 runs (spin-polarised, cell with vacuum): from 7.9 min (80 atoms, 3 k-points) to 53 min (120 atoms, 4 k-points) on 32 vCPUs, summing to 1.9 h.", "HSE06 single point, out of memory (120 atoms, 4 k-points, spin-polarised, cell with vacuum): 89 s on 16 vCPUs (Intel Xeon).", "Together these used 118 vCPU-hours.", "These runs were for 3 cuts of its faces together."]}}